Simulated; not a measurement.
{"formula": "BeAl2SiN4", "space_group": "I-42m", "property": "shifts of the vibrations at Γ with pressure", "method": {"name": "harmonic modes at Γ, from force constants by perturbation theory in r²SCAN, in cells with 2% less and more volume, with the shape and atoms relaxed", "program": "The DFT code, with our own scripts for the modes and their slopes", "known_error": "In our tests on 14 insulators without moments, half of 62 measured slopes, all under 10 cm⁻¹ per GPa, were met within 0.4, and nine in ten within 1.1."}, "notes": ["A Grüneisen parameter is −d ln ν/d ln V, and a slope is that times the frequency over the bulk modulus, both at zero pressure and 0 K.", "Polar modes are taken at their transverse frequencies.", "In our tests, two codes' Grüneisen parameters differed by up to 0.15 for lines above 170 cm⁻¹, and mostly by up to 0.4 for those from 90 to 150, and none under 90 was compared.", "The remaining notes are on the crystal's structure and ground state.", "The gap in r²SCAN is typically 20 to 30% too narrow, by our tests."], "values": {"highest_mode_slope_cm-1_per_GPa": 3.6, "highest_mode_gruneisen_parameter": 0.97, "least_gruneisen_parameter_of_modes_from_50_cm-1": 0.12, "modes": [{"frequency_cm-1": 385, "symmetry": "B1", "allowed_in": "Raman", "gruneisen_parameter": 0.53, "slope_cm-1_per_GPa": 0.9, "kinetic_energy_and_motion": "Al 89%"}, {"frequency_cm-1": 394, "symmetry": "E", "allowed_in": "Raman and infrared", "gruneisen_parameter": 0.12, "slope_cm-1_per_GPa": 0.2, "kinetic_energy_and_motion": "Al 40%, N 27%, Si 26%"}, {"frequency_cm-1": 459, "symmetry": "E", "allowed_in": "Raman and infrared", "gruneisen_parameter": 0.67, "slope_cm-1_per_GPa": 1.4, "kinetic_energy_and_motion": "Al 63%, N 32%"}, {"frequency_cm-1": 498, "symmetry": "B2", "allowed_in": "Raman and infrared", "gruneisen_parameter": 0.8, "slope_cm-1_per_GPa": 1.8, "kinetic_energy_and_motion": "Be 48%, Si 43%"}, {"frequency_cm-1": 540, "symmetry": "E", "allowed_in": "Raman and infrared", "gruneisen_parameter": 2.68, "slope_cm-1_per_GPa": 6.6, "kinetic_energy_and_motion": "Be 69%, N 19%; stretches Be–N"}, {"frequency_cm-1": 620, "symmetry": "B2", "allowed_in": "Raman and infrared", "gruneisen_parameter": 1.66, "slope_cm-1_per_GPa": 4.7, "kinetic_energy_and_motion": "N 76%; stretches Be–N"}, {"frequency_cm-1": 630, "symmetry": "A1", "allowed_in": "Raman", "gruneisen_parameter": 1.24, "slope_cm-1_per_GPa": 3.6, "kinetic_energy_and_motion": "N 100%"}, {"frequency_cm-1": 639, "symmetry": "E", "allowed_in": "Raman and infrared", "gruneisen_parameter": 0.9, "slope_cm-1_per_GPa": 2.6, "kinetic_energy_and_motion": "N 32%, Si 26%, Al 25%"}, {"frequency_cm-1": 672, "symmetry": "B2", "allowed_in": "Raman and infrared", "gruneisen_parameter": 1.07, "slope_cm-1_per_GPa": 3.3, "kinetic_energy_and_motion": "Al 50%, Be 27%"}, {"frequency_cm-1": 708, "symmetry": "A2", "allowed_in": "neither Raman nor infrared", "gruneisen_parameter": 1.06, "slope_cm-1_per_GPa": 3.5, "kinetic_energy_and_motion": "N 100%"}, {"frequency_cm-1": 727, "symmetry": "E", "allowed_in": "Raman and infrared", "gruneisen_parameter": 1.21, "slope_cm-1_per_GPa": 4.0, "kinetic_energy_and_motion": "N 73%, Al 22%"}, {"frequency_cm-1": 794, "symmetry": "E", "allowed_in": "Raman and infrared", "gruneisen_parameter": 1.23, "slope_cm-1_per_GPa": 4.5, "kinetic_energy_and_motion": "N 78%, Si 20%; stretches Si–N"}, {"frequency_cm-1": 806, "symmetry": "B1", "allowed_in": "Raman", "gruneisen_parameter": 1.24, "slope_cm-1_per_GPa": 4.6, "kinetic_energy_and_motion": "N 89%"}, {"frequency_cm-1": 818, "symmetry": "B2", "allowed_in": "Raman and infrared", "gruneisen_parameter": 1.01, "slope_cm-1_per_GPa": 3.8, "kinetic_energy_and_motion": "N 66%, Si 26%; stretches Si–N"}, {"frequency_cm-1": 821, "symmetry": "A1", "allowed_in": "Raman", "gruneisen_parameter": 0.97, "slope_cm-1_per_GPa": 3.6, "kinetic_energy_and_motion": "N 100%; stretches Si–N"}], "bulk_modulus_GPa": 219, "percent_change_of_axes_for_1_percent_of_volume": {"a": 0.36, "c": 0.29}}, "structure": {"cell": {"a": 4.22, "c": 8.446}, "sites": [["Be", "2a", 0, 0, 0], ["Al", "4d", 0, 0.5, 0.25], ["Si", "2b", 0, 0, 0.5], ["N", "8i", 0.2435, 0.2435, 0.3831]], "relaxed_in": "r²SCAN", "starting_structure": "a calculated one from the Alexandria database"}, "ground_state": {"method": "r²SCAN", "program": "dft", "energy_above_hull_meV_per_atom": 50, "magnetic_order": "none"}, "notes_on_the_results": {"notes": ["A separate calculation of its harmonic spectrum, by frozen waves, found no imaginary mode at its own wavevectors."]}, "run_times": {"this_property": ["r²SCAN relaxation in a fixed cell, 5 runs (8 atoms, 600 k-points): from 7 s (1 step) to 13 s (3 steps) on 4 vCPUs (AMD EPYC), summing to 51 s.", "r²SCAN DFPT Γ-point phonons with their ground state, 3 runs (8 atoms, 128 k-points): 30 to 38 s each on 4 vCPUs (Intel Xeon), summing to 98 s.", "Together these used 9.9 vCPU-minutes."]}}